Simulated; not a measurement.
{"formula": "Li7CrN4", "space_group": "P4_2/nmc", "property": "refractive index and optical absorption", "method": {"name": "r²SCAN by independent particles, moved to HSE06's gap, without excitons, local fields, phonons or spin–orbit coupling", "program": "dft", "known_error": "We have no test on magnets, and in our tests on 54 other crystals with direct gaps over 1.2 eV, it missed the refractive index measured below the gap by 3% on average."}, "notes": ["HSE06 can open a false gap in a magnetic chalcogenide, pnictide or intermetallic compound of V, Cr, Fe, Co or Ni that is really a metal, or make a real gap far too wide: in one of our tests three times the measured one.", "The onsets share the error of HSE06's gap. In our tests on 44 magnetic insulators of 3d metals, HSE06 missed the measured gap, mostly an edge of absorption, by 0.7 eV on average, and was usually too wide.", "The remaining notes are on the crystal's structure and ground state.", "r²SCAN can choose the wrong magnetic order, or give one to a crystal that really has none."], "caution": "Some of these results are doubtful; see the notes after them.", "structure": {"origin_choice": 2, "cell": {"a": 6.687, "c": 4.804}, "sites": [["Li", "2a", 0.75, 0.25, 0.75], ["Li", "4d", 0.25, 0.25, 0.1599], ["Li", "8f", 0.0128, 0.9872, 0.25], ["Cr", "2b", 0.75, 0.25, 0.25], ["N", "8g", 0.25, 0.524, 0.9571]], "relaxed_in": "r²SCAN", "starting_structure": "a guess, made by putting other elements into another crystal's structure, and relaxing or resizing it with learned potentials"}, "values": {"refractive_index_at_long_wavelengths": 2.2, "electronic_permittivity": 4.84, "refractive_index_at_589_nm": 2.31, "refractive_index_at_589_nm_by_polarisation": {"across c": 2.3, "along c": 2.33}, "birefringence_at_long_wavelengths": 0.005, "birefringence_at_589_nm": 0.033, "abbe_number": null, "onset_of_direct_absorption_at_1_per_μm_eV": 2.7, "onset_above_band_gap_eV": 1.04, "onset_of_direct_absorption_at_10_per_μm_eV": 3.26, "direct_absorption_at_589_nm_per_μm": 0.74, "efficiency_of_an_ideal_solar_cell_0.5_μm_thick_by_direct_absorption_percent": 9.8}, "ground_state": {"method": "r²SCAN", "program": "dft", "energy_above_hull_meV_per_atom": 0, "magnetic_order": "antiferromagnetic"}, "notes_on_the_results": {"notes": ["Every transition is moved up by 1.60 eV, which makes the least direct gap 1.77 eV, as in HSE06. The band gap in HSE06 is 1.66 eV, and without phonons nothing is absorbed between the two.", "The transition across r²SCAN's least direct gap, at A, is forbidden or nearly so: its Kane energy 2|p|²/m is under 0.01 eV. No transition at that point up to 3.0 eV higher has a mean Kane energy of 1 eV.", "Direct absorption that is under 1 per μm, but can still matter in a thick piece, begins at the least direct gap of 1.77 eV.", "Some polarisation reaches 1 per μm at 2.05 eV, and each has done so by 2.48 eV. But they don't all reach it at once until 3.23 eV. By axis, it is first reached at 2.05 eV across c and 2.48 eV along c.", "Up to 9 eV, the mean ε₂, smoothed by 0.1 eV, has peaks of 3.3 at 3.4 eV, 2.9 at 4.4 eV, 8.2 at 6.0 eV and 8.0 at 7.3 eV.", "Light of 589 nm lies above the direct gap, so the index there is the real part of a complex one, which we haven't tested and which can change fast with the wavelength. The mean index rises by 0.0800 from 656 to 486 nm, for an Abbe number of 16.3, which doesn't count, since the crystal absorbs at or near those wavelengths.", "Sunlight (AM1.5G) offers 23.6 mA/cm² above the band gap of 1.66 eV, of which a film 500 nm thick on a mirror, with no reflection at its front, absorbs 7.9 by direct transitions. With only the radiative loss of a perfect absorber with that gap, a film's efficiency would be 9.8%. That is as uncertain as the absorption near the edge.", "The shift exceeds the gap that it corrects, so the strength of the absorption near the edge is uncertain. Where that absorption is strong, the index is uncertain too, even at long wavelengths. In a magnet one shift for all transitions is crude, and those within an ion's own shell, which colour many such crystals, are missing.", "The remaining notes are on the crystal's structure and ground state.", "Calculated moments can open a gap as narrow as this crystal's in one that is really a metal, as r²SCAN's do in TaSe₂, though a real gap may also be wider."]}, "run_times": {"this_property": ["HSE06 single point with band energies (24 atoms, 45 k-points, bands at 5 k-points, spin-polarised): 34 s on 16 vCPUs (AMD EPYC).", "r²SCAN single point with independent-particle optics (24 atoms, 432 k-points, 120 bands, k·p interpolation between the k-points, spin-polarised): 70 s on 16 vCPUs (AMD EPYC).", "r²SCAN single point with independent-particle optics (24 atoms, 432 k-points, 1 k-point for the optics, 37 empty bands, spin-polarised): 46 s on 16 vCPUs (AMD EPYC).", "Together these used 40 vCPU-minutes."]}}